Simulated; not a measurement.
{"step": "CH3CCH* → CH3CC* + H*", "face": "Al₃Ta(110)", "about": "Part of a network of reactions for the thermal atomic layer deposition of Al3Ta on itself. The slab was cut from the crystal at rev-vdW-DF2's lattice (a = 3.846, c = 8.550 Å), and is 8.1 Å thick, with its lowest 57% of atoms held and Al outermost. In rev-vdW-DF2 it had the lowest surface energy of 23 endings of 9 low-index faces that aren't polar, each in its smallest cell, at chemical potentials midway between those of the film's equilibria with its two neighbouring solids. In rev-vdW-DF2's tests of this slab with Cl, CO and an adatom, a finer k-mesh than the energies' moved an energy of adsorption by up to 0.01 eV (0.7%), a wider cell (where the site was the same) by 0.01 eV (0.6%), and more held layers by 0.04 eV (2.3%), where the percentages are of those energies' mean size.", "method": "Plane-wave PAW DFT in our DFT code. rev-vdW-DF2 made the structures and vibrations, from starts that learned potentials proposed, and r²SCAN+rVV10, optB88-vdW and RPBE are single points on those structures. optB88-vdW is close kin to rev-vdW-DF2, so their agreement shows little, and RPBE has no dispersion, so it binds large fragments too weakly. A star marks what is adsorbed. Each fragment is alone in its cell on a clean face, where a film that grows is crowded and rough. Energies are electronic, with no zero-point energy unless they say so. The slab is Al66Ta18, with its lowest 48 atoms held, in a cell of 1.40 nm² by 25 Å, with a dipole correction. Its k-mesh is 2×2 shifted for structures and 3×3 for energies, which are extrapolated from a Gaussian smearing of 0.2 eV. Each energy had a search for lower electronic states. rev-vdW-DF2's also tested for a magnet, and the other methods have spin only where it found one. Wavenumbers are with the slab held still, so by the reduced mass the stretch of a bond to one of its atoms is too low, by up to about half where that atom is much the lighter. Reactants and products are each at their lowest found, and apart, from runs that aren't among those timed here. Free molecules and solids were relaxed in rev-vdW-DF2 too, in cells and meshes of their own, and each method has one cutoff for them and the slab. Atoms count as bonded within 1.22 times the sum of their covalent radii plus 0.1 Å, and hollows of different stacking aren't told apart.", "search": "The learned potential PET-MAD began 18 scans and 40 guesses with the bonds half made, and refined the lowest, which it also tried at 24 other places. Another learned potential climbed from 32 copies of the lowest tops. DFT tried 2 of the lowest paths, and a lower one may exist. Moves between sites and conformers are taken to be faster than the step. One calculator jumped between all these structures, which is the likely cause of any warning on its trajectory's energy.", "known_errors": ["Against 15 barriers of small molecules on Ru, Rh, Ir and NiAl, derived from measurements (three are those of functionals that match molecular beams, one of them RPBE), the mean absolute error was 0.41 eV (46% of the mean size) in rev-vdW-DF2, 0.50 (55%) in r²SCAN+rVV10, 0.35 (39%) in optB88-vdW and 0.16 (18%) in RPBE. On average rev-vdW-DF2 put the 7 from the gas 0.56 eV (77%) too low, the 5 splittings on the surface 0.29 eV (31%) too low and the 3 recombinations 0.28 eV (22%) too high. In rev-vdW-DF2, 29 differences between them of over 0.2 eV (0.87 on average) were 58% off, and 86% had the right sign. So rev-vdW-DF2 missed our pass mark (0.2 eV and 25%, with differences under 50% off and 85% right in sign). RPBE met it. Trends between faces are barely tested. No measured case had a halogen, a precursor or a large ligand, or was on Mo or a silicide.", "A random 162 steps were searched again on PET-MAD alone, about three times as hard and from another seed. In rev-vdW-DF2 its top was over 0.1 eV lower (about 14% of a typical barrier) in 24, and that much higher in 11. Only 10 of the lower ones were converged saddles that lead to the products, and those were at most 0.5 eV lower.", "As a test of the program alone, VASP made r²SCAN+rVV10 single points on the same structures for 1099 steps of smaller fragments without spin. Its barriers differed from our DFT code's by a mean 0.004 eV (0.6% of their mean size), and by at most 0.03."], "outcome": "The top is a saddle that was converged on DFT's forces, with a negative curvature along its mode. DFT relaxations from its two sides gave the structures before and after it. Those could stop at 0.05 eV/Å, so either may be a shelf and no true minimum.", "top_above_the_reactants_eV": {"rev-vdW-DF2": 1.27, "r²SCAN+rVV10": 1.32, "optB88-vdW": 1.32, "RPBE": 1.3, "range": "0.05 eV, 4% of their mean size (0.05 eV without RPBE)"}, "top_above_the_free_molecule_eV": {"rev-vdW-DF2": -0.41, "r²SCAN+rVV10": -0.43, "optB88-vdW": -0.35, "RPBE": 0.36, "range": "0.79 eV, 204% of their mean size (0.08 eV without RPBE)", "signs": "differ, but only by RPBE's"}, "reaction_energy_eV": {"rev-vdW-DF2": 0.62, "r²SCAN+rVV10": 0.64, "optB88-vdW": 0.61, "RPBE": 0.59, "range": "0.05 eV, 8% of their mean size (0.03 eV without RPBE)", "signs": "agree"}, "rates": {"about": "By transition-state theory, at kT/h over the highest in free energy of the top and the two sides, with no tunnelling, diffusion or count of equivalent paths. Where two fragments meet, a constant is per site, and is to be multiplied by both coverages. The adsorbate's atoms vibrate harmonically on a rigid slab, with imaginary modes and those under 50 cm⁻¹ raised to that, which understates the entropy of what is loosely bound.", "°C": [200, 300, 400], "forward": {"rev-vdW-DF2_zero_point_change_to_the_top_eV": -0.17, "rev-vdW-DF2_prefactor_over_the_top_at_300_°C_per_s": "1.8e+13", "log10_rate_constant_per_s": {"rev-vdW-DF2": [1.5, 3.6, 5.1], "r²SCAN+rVV10": [0.9, 3.2, 4.8], "optB88-vdW": [0.9, 3.2, 4.7], "RPBE": [1.2, 3.4, 4.9], "range": [0.6, 0.4, 0.4], "range_without_RPBE": [0.6, 0.4, 0.4]}}, "backward": {"rev-vdW-DF2_zero_point_change_to_the_top_eV": -0.04, "rev-vdW-DF2_prefactor_over_the_top_at_300_°C_per_s": "1.2e+13", "log10_rate_constant_per_s": {"rev-vdW-DF2": [6.5, 7.7, 8.6], "r²SCAN+rVV10": [6.2, 7.4, 8.3], "optB88-vdW": [5.9, 7.2, 8.1], "RPBE": [5.9, 7.2, 8.2], "range": [0.6, 0.5, 0.5], "range_without_RPBE": [0.6, 0.5, 0.5]}}, "from_the_gas": {"about": "Of an ideal gas that is trapped at every collision, and then either leaves or takes this step, on 15 sites a nm².", "collisions_per_site_and_s_at_10_Pa": [13000.0, 12000.0, 11000.0], "log10_chance_per_collision": {"rev-vdW-DF2": [0.0, -0.1, -0.3], "r²SCAN+rVV10": [0.0, -0.1, -0.2], "optB88-vdW": [-0.1, -0.3, -0.6], "RPBE": [-6.7, -6.2, -5.7], "range": [6.7, 6.1, 5.5], "range_without_RPBE": [0.1, 0.2, 0.4]}}}, "in_rev-vdW-DF2": {"apart": {"CH3CCH*": "C to 1 Al and 1 Ta; C to 2 Al", "CH3CC*": "C to 2 Al and 1 Ta; C to 2 Al", "H*": "H to 2 Al"}, "along_the_path": {"before": {"eV_against_the_top_on_the_structures_mesh": -1.23, "parting_C1–H2_Å": 1.11, "bonded": "C to 1 Al and 1 Ta; C to 2 Al"}, "top": {"eV_against_the_top_on_the_structures_mesh": 0.0, "parting_C1–H2_Å": 1.63, "bonded": "C to 2 Al and 1 Ta; H to 1 Al and 1 Ta; C to 2 Al"}, "after": {"eV_against_the_top_on_the_structures_mesh": -0.31, "parting_C1–H2_Å": 2.31, "bonded": "C to 2 Al and 1 Ta; H to 2 Al and 1 Ta; C to 2 Al"}}, "at_the_top": {"bonds_to_the_slab_Å": {"C1–Ta(s)": [2.03], "C1–Al(s)": [2.1, 2.13], "H2–Ta(s)": [1.88], "H2–Al(s)": [1.94], "C3–Al(s)": [2.1, 2.15]}, "own_bonds_Å": {"C1–C3": 1.35, "C3–C4": 1.5, "C4–H5": 1.1, "C4–H6": 1.1, "C4–H7": 1.1}, "bader_charge_e": -2.24, "bader_charges_e": {"C1": -1.13, "H2": -0.43, "C3": -0.8, "C4": 0.06, "H5": 0.02, "H6": 0.02, "H7": 0.02}, "work_function_eV": {"clean": 4.01, "with_it": 3.77}, "d_band_centre_of_the_bonded_atoms_when_clean_eV": 0.47, "largest_move_of_a_slab_atom_Å": 0.31, "wavenumbers_cm-1": "661i 106 113 136 265 299 302 383 458 580 901 971 1030 1346 1418 1433 1437 1508 2918 2973 3013", "structure_Å": "C1 0.00 0.00 0.67; H2 -0.68 -1.47 0.54; C3 -0.04 0.98 1.60; C4 0.04 1.06 3.09; H5 -0.85 0.59 3.55; H6 0.93 0.53 3.47; H7 0.09 2.10 3.44; Ta(s) -0.03 -0.92 -1.14; Al(s) -1.51 1.41 0.16; Al(s) 1.48 1.39 0.13; Al(s) -1.35 -3.24 0.07"}}, "notes": ["No barrier was sought between the gas and its adsorbed state."], "run_times": ["a search for a fragment's poses with the learned potential PET-MAD (91 atoms): 386 s on 16 vCPUs (AMD EPYC).", "a search for a step's saddles with the learned potential PET-MAD (91 atoms): 430 s on 16 vCPUs (AMD EPYC).", "rev-vdW-DF2 search for a saddle and its ends in our DFT code, with the learned potential PET-MAD choosing the steps (91 atoms): 653 s on 16 vCPUs (AMD EPYC).", "rev-vdW-DF2 relaxation of a slab in our DFT code (84 atoms): 35 s on 16 vCPUs (AMD EPYC).", "rev-vdW-DF2 single point on a slab in our DFT code, with a search for lower electronic states, 3 runs (84 to 91 atoms): 18 to 445 s each on 16 vCPUs (AMD EPYC, Intel Xeon).", "r²SCAN+rVV10 single point on a slab in our DFT code, with a search for lower electronic states, 2 runs (84 to 91 atoms): 126 to 559 s each on 16 vCPUs (AMD EPYC, Intel Xeon).", "optB88-vdW single point on a slab in our DFT code, with a search for lower electronic states, 2 runs (84 to 91 atoms): 29 to 61 s each on 16 vCPUs (AMD EPYC).", "RPBE single point on a slab in our DFT code, with a search for lower electronic states, 2 runs (84 to 91 atoms): 28 to 56 s each on 16 vCPUs (AMD EPYC).", "searches for saddles and their ends with a learned potential, and not DFT (91 atoms): 6 s on one shared H100.", "rev-vdW-DF2 force constants of an adsorbate by finite differences in our DFT code, 2 runs (91 atoms): 292 to 750 s each on 16 vCPUs (AMD EPYC, Intel Xeon)."]}